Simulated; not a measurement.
{"formula": "La2Pd3ZnGe4", "space_group": "P-4m2", "property": "electric field gradients and quadrupole couplings", "method": {"name": "r²SCAN", "program": "our DFT code", "known_error": "In our tests on 74 crystals, 83 quadrupole couplings of various elements lay typically 10% from the measured ones, and within 25% four times in five, though small ones can be far off."}, "notes": ["The gradients are for atoms at rest. Vzz is the tensor's principal value of largest size. A coupling is the size of eQVzz/h, for the isotope's tabulated quadrupole moment Q (Stone, IAEA, INDC(NDS)-0833, 2021). A site's number counts its element's sites in the structure's order."], "caution": "Some of these results are doubtful; see the notes after them.", "structure": {"cell": {"a": 4.338, "c": 10.365}, "sites": [["La", "2g", 0, 0.5, 0.2521], ["Pd", "1a", 0, 0, 0], ["Pd", "2g", 0, 0.5, 0.6247], ["Zn", "1b", 0.5, 0.5, 0], ["Ge", "1c", 0.5, 0.5, 0.5], ["Ge", "1d", 0, 0, 0.5], ["Ge", "2g", 0, 0.5, 0.8655]], "relaxed_in": "r²SCAN", "starting_structure": "a calculated one from the Alexandria database"}, "values": {"sites": {"La": {"Vzz_1e21_V_per_m2": 5.27, "asymmetry": 0.49, "Vzz_axis": "along c", "isotope": "139La", "quadrupole_coupling_size_MHz": 26.3, "highest_NQR_line_MHz": 5.49}, "Pd1": {"Vzz_1e21_V_per_m2": -2.37, "asymmetry": 0.0, "isotope": "105Pd", "quadrupole_coupling_size_MHz": 37.8, "highest_NQR_line_MHz": 11.3}, "Pd2": {"Vzz_1e21_V_per_m2": -1.45, "asymmetry": 0.1, "isotope": "105Pd", "quadrupole_coupling_size_MHz": 23.1, "highest_NQR_line_MHz": 6.91}, "Zn": {"Vzz_1e21_V_per_m2": -2.13, "asymmetry": 0.0, "isotope": "67Zn", "quadrupole_coupling_size_MHz": 6.29, "highest_NQR_line_MHz": 1.89}, "Ge1": {"Vzz_1e21_V_per_m2": -10.2, "asymmetry": 0.0, "isotope": "73Ge", "quadrupole_coupling_size_MHz": 48.4, "highest_NQR_line_MHz": 8.07}, "Ge2": {"Vzz_1e21_V_per_m2": -9.32, "asymmetry": 0.0, "isotope": "73Ge", "quadrupole_coupling_size_MHz": 44.2, "highest_NQR_line_MHz": 7.36}, "Ge3": {"Vzz_1e21_V_per_m2": -1.92, "asymmetry": 0.4, "isotope": "73Ge", "quadrupole_coupling_size_MHz": 9.11, "highest_NQR_line_MHz": 1.5}}}, "ground_state": {"method": "r²SCAN", "program": "our DFT code", "energy_above_hull_meV_per_atom": 3, "magnetic_order": "none"}, "notes_on_the_results": {"notes": ["The gradient at Pd1 and Pd2 is what is left of large parts that cancel. In our repeats of gradients over 0.3 × 10²¹ V/m² that passed our other checks, our DFT code's and VASP's sizes differed by over a quarter at 3 of 36 sites of Pd and 12 of 55 of Pt.", "At Pd1, Pd2, Zn, Ge1, Ge2 and Ge3, a coarser mesh of k-points may change the gradient by up to a quarter, or by 0.04 × 10²¹ V/m² where it is small."]}, "run_times": {"this_property": ["Our DFT code, r²SCAN single point with electric field gradients (10 atoms, 2,000 k-points): 36 s on 16 vCPUs (AMD EPYC).", "Our DFT code, r²SCAN single point with electric field gradients (10 atoms, 968 k-points): 60 s on 4 vCPUs (AMD EPYC).", "Together these used 14 vCPU-minutes."]}}